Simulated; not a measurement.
{"formula": "Sm(BH4)3", "space_group": "Fm-3c", "property": "effective masses", "method": {"name": "r²SCAN without spin–orbit coupling or phonons, as the bare bands' conductivity masses, averaged over each edge's carriers at 300 K", "program": "Our DFT code and BoltzTraP2 26.3.1", "known_error": "We have no test with 4f electrons in the core, and in our tests against HSE06 with spin–orbit coupling, r²SCAN's mean masses were 8% off for the electrons of 12 semiconductors and 13% off for the holes of nine, which were mostly too light."}, "notes": ["The distance to the next band is the least at one k-point, among the states within 0.1 eV of the edge.", "Real 4f levels, which are left out, can lie within the gap, and then take the place of a band edge.", "Spin–orbit coupling splits a degenerate valence top, and in our tests on nine cubic crystals made the holes' density-of-states mass 1.8 times lighter.", "The remaining notes are on the crystal's structure and ground state.", "Sm is calculated as trivalent, with its 4f electrons held in the core, so their moment and levels are left out. Its PAW file is pslibrary's, regenerated with an added f projector that was set by agreement with VASP.", "Sm's empty 4f level may really lie below the conduction band, and narrow the gap.", "The gap in r²SCAN is usually too narrow, unless a real 4f level lies inside it."], "structure": {"cell": {"a": 11.236}, "sites": [["Sm", "8b", 0, 0, 0], ["B", "24c", 0.25, 0, 0], ["H", "96i", 0, 0.0909, 0.1899]], "relaxed_in": "r²SCAN", "starting_structure": "a calculated one from the Alexandria database"}, "values": {"electron_mass_mₑ": 0.73, "electron_density_of_states_mass_mₑ": 3.6, "effective_density_of_conduction_states_at_300_K_per_cm3": 1.7e+20, "conduction_bottom_at": "Γ", "distance_to_the_next_conduction_band_eV": 0.0, "hole_mass_mₑ": 1.2, "hole_density_of_states_mass_mₑ": 2.8, "effective_density_of_valence_states_at_300_K_per_cm3": 1.2e+20, "valence_top_at": "Γ", "distance_to_the_next_valence_band_eV": 0.0}, "ground_state": {"method": "r²SCAN", "program": "our DFT code", "energy_above_hull_meV_per_atom": 0, "magnetic_order_without_4f_moments": "none"}, "notes_on_the_results": {"notes": ["Three bands meet at the conduction bottom, to within 5 meV.", "Three bands meet at the valence top, to within 5 meV."]}, "run_times": {"this_property": ["Our DFT code, r²SCAN single point with band energies, 2 runs (32 atoms, 3×3×3 k-mesh): 11 s (bands at 1 k-point) and 17 s (bands at 16 k-points) on 4 vCPUs (Intel Xeon).", "Our DFT code, r²SCAN single point with band energies, 5 runs (32 atoms, 3×3×3 k-mesh): from 4 s (bands at 84 k-points) to 33 s (bands at 320 k-points) on 16 vCPUs, summing to 72 s.", "BoltzTraP2, band interpolation and Boltzmann transport (32 atoms, 9 bands, 367 irreducible k-points): 10 s on 4 vCPUs (AMD EPYC).", "Together these used 22 vCPU-minutes."]}}